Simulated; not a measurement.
{"formula": "MnSn3", "space_group": "P-1", "property": "magnetic ground state among collinear orders", "method": {"name": "r²SCAN", "program": "dft", "known_error": "On metals of V to Ni other than oxides and halides in our tests, it told rightly whether a magnet has a net moment or is an antiferromagnet in 82 of 96, made strong magnets' net moments 14% too large on average, and gave moments to 13 of 22 that have no magnetic order. Its competing phases and elements may have used any of our builds. Put on one zero, their energies agreed within 0.13 meV per atom in nine of ten, but about one magnetic run in fifty ended in another state."}, "notes": ["The moments are spins alone, and a site's is that within a sphere whose radius is about 0.4 of its atom's shortest bond.", "A label such as Sn1 counts that element's sites, in the structure's order.", "The values with spin–orbit coupling rest on a further run, with no atom moved and the spins started along c. All the others leave it out.", "r²SCAN puts grey tin, the reference for Sn, about 0.1 eV per atom too far below white tin, the metal (against the real difference in Mehl et al., arXiv:2010.07168). So a metal's formation energy can be about 0.1 eV too high for each Sn atom, as our fit to measured intermetallics also finds, with a wide scatter. That changes its energy above the hull only where elemental Sn is a competing phase.", "Plain r²SCAN's moments in the antiferromagnetic metals that we tested were about right where the measured ones are large, but 1 to 2 μB too high where those are about 2 μB or less. Plain r²SCAN also gives moments, small or large, to many metals that have no magnetic order."], "caution": "Some of these results are doubtful; see the notes after them.", "values": {"magnetic_order": "antiferromagnetic", "kind_of_order_is_decided_in_this_method": false, "net_moment_μB_per_formula_unit": 0.0, "site_moments_μB": {"Mn": [3.76, -3.76], "Sn1": [0.06, -0.06], "Sn3": [0.07, -0.07]}, "with_spin_orbit": {"sizes_of_spin_moments_μB": {"Mn": 3.76}}, "without_it_on_the_same_k_points": {"sizes_of_spin_moments_μB": {"Mn": 3.76}}, "list_of_orders": [{"order": "parallel spins", "energy_meV_per_magnetic_atom": 0}, {"order": "the ground state's order (spins opposed in none of the Mn–Mn pairs at 2.82 Å, none at 4.75 Å, all at 4.87 Å and none at 4.96 Å)", "energy_meV_per_magnetic_atom": 4.3}, {"order": "spins opposed in all of the Mn–Mn pairs at 2.82 Å, all at 4.75 Å, none at 4.87 Å and all at 4.96 Å", "energy_meV_per_magnetic_atom": 23}, {"order": "spins opposed in none of the Mn–Mn pairs at 2.82 Å, none at 4.75 Å, half at 4.87 Å and half at 4.96 Å", "energy_meV_per_magnetic_atom": 23}]}, "structure": {"cell": {"a": 5.537, "b": 5.523, "c": 7.1, "alpha": 91.38, "beta": 69.17, "gamma": 74.23}, "sites": [["Mn", "2i", 0.0305, 0.1115, 0.1685], ["Sn", "2i", 0.0783, 0.3573, 0.7905], ["Sn", "2i", 0.2905, 0.7795, 0.4115], ["Sn", "2i", 0.5016, 0.8003, 0.8164]], "relaxed_in": "r²SCAN", "starting_structure": "a calculated one from the Alexandria database"}, "ground_state": {"method": "r²SCAN", "program": "dft", "energy_above_hull_meV_per_atom": 127}, "notes_on_the_results": {"notes": ["By their coarse meshes of k-points, the list's energies can be several meV off.", "Started from a learned potential's guess instead, DFT relaxes the crystal into another form, with space group C2/m and 24.61 Å³ per atom, which is 58 meV per atom lower. That form is antiferromagnetic, with moments of up to 3.74 μB within atomic spheres.", "Another structure of this formula, one built by analogy with a form of CoSn₃, in space group Cmce, lies 53 meV per atom below the crystal.", "The magnetic order is undecided, since the lowest states are too close to rank with confidence. One of them has a net moment of 3.4 μB per formula unit, and the values are for another. Spins are parallel out to 4.67 Å, and opposed in all of the Mn–Mn pairs at 4.81 Å and in none at 4.95 Å. The spins form (001) layers 2.2 to 4.4 Å apart, two up and two down.", "This is the lowest state found from 17 collinear starts. The list's distances and energies, per Mn, are from rougher runs with fewer k-points, on the structure relaxed from parallel spins. With the two compared states relaxed and with the full k-points, this state lies 1.5 meV per Mn below parallel spins. The list leaves out further states, from +26 up."]}}